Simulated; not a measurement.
{"formula": "TiTa3Nb", "space_group": "C2/m", "property": "surface energy and work function", "of": {"face": "(1 0 0)", "termination": "TaNb, with TiTa at 1.35 Å beneath it as cut"}, "method": {"name": "r²SCAN on a slab", "program": "dft", "known_error": "In our r²SCAN tests on four faces of Fe and Ni, work functions were 0.25 to 1.0 eV too low, and Fe's mean surface energy matched measurement; other magnets' are untested."}, "notes": ["The slab was started in the crystal's magnetic order, and no other was tried at the face.", "The surface stress is rough: in our test on one face of a metal, it went from 0.8 to 1.9 N/m with the mesh and the thickness.", "The cut breaks 22.6 Ta–Nb (2.82 to 2.87 Å), 15.1 Ta–Ta (3.26 to 3.30 Å), 7.5 Nb–Nb (3.36 Å), 7.5 Ti–Nb (3.28 Å) and 7.5 Ti–Ta (2.87 Å) bonds per nm², for the two new faces together.", "The slab is bare and stoichiometric. A learned potential (PET-OMat) chose its cut and starting positions, from which r²SCAN relaxed it. A reconstruction may have been missed, and no other thickness was tried.", "The values leave out spin–orbit coupling."], "caution": "The crystal's structure or ground state is in some doubt; see the notes after the results.", "structure": {"cell": {"a": 13.553, "b": 4.634, "c": 5.729, "beta": 97.81}, "sites": [["Ti", "4i", 0.0983, 0, 0.4551], ["Ta", "4i", 0.101, 0, 0.9513], ["Ta", "4i", 0.2986, 0, 0.3449], ["Ta", "4i", 0.4989, 0, 0.2534], ["Nb", "4i", 0.3009, 0, 0.8403]], "relaxed_in": "r²SCAN", "starting_structure": "a calculated one from the Alexandria database", "slab": {"atoms": 20, "thickness_A": 13.4, "surface_cell": {"a": 4.63, "b": 5.73, "gamma": 90.0}}}, "values": {"surface_energy_J_per_m2": 2.63, "work_function_eV": 3.93, "tensile_surface_stress_averaged_over_directions_N_per_m": 1.7, "outer_atoms_move_out_from_slab_middle_A": {"Nb": -0.12, "Ta": -0.24}}, "ground_state": {"method": "r²SCAN", "program": "dft", "energy_above_hull_meV_per_atom": 39, "magnetic_order": "ferromagnetic", "kind_of_order_is_decided_in_this_method": false}, "notes_on_the_results": {"notes": ["The remaining notes are on the crystal's structure and ground state.", "The magnetic order is undecided, since the lowest states are too close to rank with confidence. DFT often gives a metal weak moments that the real one lacks, so this one's may not be real.", "Spin–orbit coupling takes the ground state's largest spin moment from 0.20 to 0.10 μB."]}, "run_times": {"this_property": ["The learned potential PET-OMat, first guess at the structure, which DFT may not use (10 atoms): 6 s on 4 vCPUs (AMD EPYC).", "The learned potential PET-OMat, screening and relaxations of candidate slabs, 4 runs (at most 96 atoms): from 27 s (1 face) to 2.1 min (17 faces) on 16 vCPUs, summing to 3.8 min.", "r²SCAN relaxation in a fixed cell, 3 runs (spin-polarised, cell with vacuum): from 52 s (20 atoms, 56 k-points, 7 steps) to 6.4 min (50 atoms, 21 k-points, 6 steps) on 16 vCPUs, summing to 12 min.", "r²SCAN single point, 6 runs (spin-polarised): from 54 s (20 atoms, 120 k-points, cell with vacuum) to 4.2 min (50 atoms, 50 k-points, cell with vacuum) on 16 vCPUs, summing to 14 min.", "Together these used 8.2 vCPU-hours.", "These runs were for 3 cuts of its faces together."]}}